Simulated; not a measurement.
{"formula": "K5V3Cl12", "space_group": "P-62m", "property": "electric field gradients and quadrupole couplings", "method": {"name": "r²SCAN+U+rVV10 (U = 1 eV on V)", "program": "dft", "known_error": "In our tests on 74 crystals, none a known magnet or with a U, 83 quadrupole couplings lay typically 10% from the measured ones, but small ones can be far off, and in four salts with nearly degenerate d orbitals Fe's Mössbauer splittings were mostly 1.6 to 3 times too large."}, "notes": ["The gradients are for atoms at rest. Vzz is the tensor's principal value of largest size. A coupling is the size of eQVzz/h, for the isotope's tabulated quadrupole moment Q (Stone, IAEA, INDC(NDS)-0833, 2021). A site's number counts its element's sites in the structure's order.", "The gradients are those of the magnetic state, whose order, uneven filling of the orbitals or slight distortion can give a site a gradient or an asymmetry that the structure's symmetry forbids. Where it makes a site's atoms differ, the largest is given. An NQR line leaves out the hyperfine field of that order, which would split it.", "The remaining notes are on the crystal's structure and ground state.", "r²SCAN+U+rVV10 can choose the wrong magnetic order, or give one to a crystal that really has none."], "caution": "Some of these results are doubtful; see the notes after them.", "structure": {"cell": {"a": 12.415, "c": 3.805}, "sites": [["K", "2c", "1/3", "2/3", 0], ["K", "3f", 0.2834, 0, 0], ["V", "3g", 0.6689, 0, 0.5], ["Cl", "3f", 0.5384, 0, 0], ["Cl", "3f", 0.803, 0, 0], ["Cl", "6k", 0.2145, 0.4411, 0.5]], "relaxed_in": "r²SCAN+U+rVV10 (U = 1 eV on V)", "starting_structure": "a calculated one from the Alexandria database"}, "values": {"sites": {"K1": {"Vzz_1e21_V_per_m2": 0.32, "asymmetry": 0.0, "isotope": "39K", "quadrupole_coupling_size_MHz": 0.472, "highest_NQR_line_MHz": 0.236}, "K2": {"Vzz_1e21_V_per_m2": -2.29, "asymmetry": 0.6, "isotope": "39K", "quadrupole_coupling_size_MHz": 3.34, "highest_NQR_line_MHz": 1.77}, "V": {"Vzz_1e21_V_per_m2": 3.0, "asymmetry": 0.31, "isotope": "51V", "quadrupole_coupling_size_MHz": 3.78, "highest_NQR_line_MHz": 0.802}, "Cl1": {"Vzz_1e21_V_per_m2": -6.87, "asymmetry": 0.77, "Vzz_axis": "at right angles to c", "isotope": "35Cl", "quadrupole_coupling_size_MHz": 13.6, "highest_NQR_line_MHz": 7.42}, "Cl2": {"Vzz_1e21_V_per_m2": -6.19, "asymmetry": 0.91, "Vzz_axis": "at right angles to c", "isotope": "35Cl", "quadrupole_coupling_size_MHz": 12.2, "highest_NQR_line_MHz": 6.92}, "Cl3": {"Vzz_1e21_V_per_m2": 6.66, "asymmetry": 0.6, "Vzz_axis": "at right angles to c (towards a neighbouring V)", "isotope": "35Cl", "quadrupole_coupling_size_MHz": 13.1, "highest_NQR_line_MHz": 6.96}}}, "ground_state": {"method": "r²SCAN+U+rVV10", "program": "dft", "energy_above_hull_meV_per_atom": 15, "magnetic_order": "ferromagnetic", "kind_of_order_is_decided_in_this_method": false}, "notes_on_the_results": {"notes": ["By Löwdin's projections, Cl1's p orbital along the axis of Vzz holds 1.93 electrons, and the two across it 1.82 each on average; Cl2's p orbital along the axis of Vzz holds 1.93 electrons, and the two across it 1.83 each on average; Cl3's p orbital along the axis of Vzz holds 1.82 electrons, and the two across it 1.94 each on average. These counts move charge from anions to cations, so they compare only between sites with like neighbours, and to about 0.03 electron. In our tests an imbalance of under 0.2 electron followed the gradient poorly.", "At K1, K2 and V, a coarser mesh of k-points may change the gradient by up to a quarter, or by 0.04 × 10²¹ V/m² where it is small.", "Where the asymmetry is near 1, Vzz's sign and axis say little.", "The remaining notes are on the crystal's structure and ground state.", "The magnetic order is undecided, since the lowest states are too close to rank with confidence.", "The electrons with a U may settle in several states, and this is the lowest that a search found in this cell.", "The crystal comes out as a metal with its U, which suits insulators: a U favours moments, and an order of charges or orbitals that would open a gap can be missed."]}, "run_times": {"this_property": ["r²SCAN+U+rVV10 single point with electric field gradients, 2 runs (20 atoms, spin-polarised): 54 s (208 k-points) and 97 s (425 k-points) on 16 vCPUs (AMD EPYC).", "r²SCAN+U+rVV10 single point (20 atoms, 208 k-points, spin-polarised): 2.9 min on 16 vCPUs (Intel Xeon).", "Together these used 87 vCPU-minutes."]}}